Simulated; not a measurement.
{"material": "amorphous SiO₂/largely crystalline HfO₂ with an oxide layer of 75% Gd and 25% Lu", "family": "dipole layers between amorphous silica and largely crystalline hafnia", "design": {"dopant": "Gd", "codopant": "Lu", "share": 25}, "added_cations_1e14_per_cm2": {"Gd": 5.44, "Lu": 1.81}, "method": "Learned potentials made this structure. NEP89 quenched the two films, and PET-MAD relaxed them, and then, with every mass set to 25 u, melted the middle of the stack at 5000 K, held it at 3200 K for 4.5 ps, cooled it to 1400 K in 9 ps and then to 100 K, and relaxed it. r²SCAN in VASP at 420 eV (PAW, Γ point, dipole correction) then relaxed it for up to 12 steps, towards 0.12 eV/Å. Atoms tagged 0 stayed where the potentials put them, and those tagged 2 moved as one body. A threshold shift is the vacuum step of a blank, which is the same stack with a layer of HfO₂, less this stack's. The learned potential is poor for open 4f shells, so it melted Y in place of Gd, and only the DFT relaxation tells the two apart. There Gd is trivalent, with its 4f electrons held in the core, so their levels are left out of the gap. Our DFT code has no PAW file of Eu, Gd or Yb with 4f in the core, so VASP calculated these cells. The undoped ones are our DFT code's.", "check_against_measurements": "This method missed its check: for six elements, differences between mean shifts were 0.32 V off, where 0.25 was allowed and predicting no change gives 0.44. That supports a large change's direction, and not its size. The other quantities are unchecked. Measured with Gd alone, in other stacks: about −0.35 V from a cap of unknown dose, though +0.11 V without the gate's silicon overlayer (Caraveo-Frescas et al., Applied Physics Letters, 2012). No measured shift was compared for Lu.", "limits": "There is no silicon channel, gate metal or fixed charge, and the layer was put at the interface by hand. The potentials have no explicit long-range electrostatics. PET-MAD's energies favour large dipoles more than r²SCAN's do, so it probably exaggerates differences between layers. The slab's free faces can set its gap. The melt's height is fixed by an assumed volume for each oxide, which the added thickness mostly repeats.", "note": "This is one small glass. Its step scatters from glass to glass by 0.6 to 1.2 V, depending on the layer, so only the mean of many is a prediction. A state's shares are of its weight inside VASP's PAW spheres, and another division would give other shares.", "zero_of_the_shifts": "The blank only adds HfO₂ to HfO₂, which should shift nothing, yet its vacuum step lies 0.26 ± 0.05 V from that of the stack with no layer, for an unknown cause. So the zero of these shifts is unsure by about that much, and those from the blank were mostly more negative than the measured ones.", "threshold_shift_of_all_cells_V": {"mean": -0.464, "standard_error": 0.085, "cells": 128, "mean_from_the_stack_with_no_layer": -0.2}, "r2SCAN": {"vacuum_step_hafnia_less_silica_eV": -1.746, "slab_gap_eV": 3.773, "highest_filled_state_shares": {"Si": 0.0, "O": 0.92, "Hf": 0.01, "Gd": 0.06, "Lu": 0.0}, "lowest_empty_state_shares": {"Si": 0.0, "O": 0.13, "Hf": 0.86, "Gd": 0.0, "Lu": 0.0}, "threshold_shift_V": -0.396, "largest_force_left_eV_per_angstrom": 0.142, "dopants": {"Gd": {"effective_coordination_number": 5.43, "oxygen_bond_angstrom": 2.304, "share_of_its_oxygens_on_Si": 0.5, "share_of_its_oxygens_on_Hf": 0.58}, "Lu": {"effective_coordination_number": 4.42, "oxygen_bond_angstrom": 2.158, "share_of_its_oxygens_on_Si": 0.5, "share_of_its_oxygens_on_Hf": 0.4}}, "Si_O_Si_bridges": 41, "oxygens_on_one_Si": 14, "O_O_bonds": 0}, "structure_from_the_learned_potentials": {"cell_angstrom": [10.5, 10.5, 29.0], "elements": "Si Si O O O Si O Si Si O O Si O O Si O O O O O O Si O O Si Si Si Si O O O Si O O O O Si O Si O O O O O Si O O O Si O O Si O Si O O Si O O O Si O Si O O O O O Si O Si O Hf O Hf O O O O O O O O O Hf Hf Hf Hf O O O O O O O Hf Hf Hf O O O O O Hf Hf O O O O Hf O Hf O O O Hf O Hf Hf O Hf O O Hf O O O O Hf Hf Hf O Hf O O O O O Hf O Hf O O O Gd O Gd O O O Gd O O Gd O Lu Gd Gd O O O O O Lu", "tags": "11010011101110000100101101000010011000100000001101111100010111110011101111111111112121212122211211222122222122221212212212121221212111212111122211111111111111111111", "positions_angstrom": [[0.238, 4.062, 15.777], [5.768, 7.564, 9.36], [6.332, 1.3, 5.028], [3.509, 4.176, 11.799], [5.314, 8.679, 8.235], [4.929, 1.329, 5.882], [4.378, 1.651, 11.855], [7.545, 4.062, 10.368], [1.652, 9.843, 13.09], [9.841, 3.925, 6.755], [7.818, 3.192, 18.557], [7.492, 9.72, 14.956], [0.865, 3.726, 11.326], [1.359, 10.039, 5.274], [8.41, 9.022, 7.222], [3.289, 8.158, 5.455], [5.456, 6.79, 6.251], [8.051, 5.371, 11.108], [3.045, 9.826, 7.467], [9.927, 9.384, 6.793], [4.533, 6.632, 9.853], [8.284, 3.799, 7.216], [2.35, 1.861, 10.173], [10.361, 1.296, 10.902], [10.483, 0.13, 5.92], [9.252, 8.414, 12.804], [7.74, 1.018, 5.802], [6.879, 6.454, 6.946], [4.402, 2.863, 5.962], [0.426, 1.409, 6.79], [9.236, 6.918, 13.38], [3.821, 6.833, 6.234], [3.861, 0.31, 5.191], [3.673, 6.453, 15.11], [0.725, 2.477, 18.283], [8.003, 7.577, 6.617], [0.567, 2.962, 7.181], [3.082, 6.84, 7.712], [0.84, 2.437, 10.285], [7.867, 2.301, 6.789], [8.279, 9.181, 8.814], [9.19, 0.723, 5.048], [6.716, 6.516, 8.565], [3.444, 5.372, 5.607], [4.472, 10.071, 8.241], [1.948, 3.514, 6.607], [8.425, 2.906, 11.117], [4.221, 0.023, 9.767], [2.856, 9.693, 5.837], [8.11, 9.325, 13.488], [5.954, 3.648, 10.732], [3.47, 5.816, 8.907], [6.486, 8.421, 10.533], [8.839, 1.41, 11.566], [8.104, 3.951, 8.808], [0.556, 2.949, 8.799], [3.469, 4.04, 6.557], [2.691, 8.83, 13.816], [7.447, 10.14, 6.584], [6.084, 2.828, 16.494], [4.893, 3.292, 11.947], [2.529, 10.264, 11.753], [2.089, 4.889, 11.398], [1.47, 5.986, 12.362], [3.98, 4.497, 8.062], [5.157, 0.792, 7.415], [2.249, 5.405, 9.858], [7.884, 0.27, 10.874], [3.355, 0.83, 10.854], [7.414, 4.981, 6.521], [7.91, 9.226, 10.37], [9.025, 8.434, 11.209], [7.717, 6.953, 19.663], [1.087, 5.005, 19.026], [5.72, 3.737, 18.372], [5.438, 3.409, 13.447], [9.366, 0.232, 19.274], [9.697, 4.763, 16.857], [4.013, 7.534, 18.02], [2.267, 10.395, 20.108], [3.809, 4.745, 19.682], [9.578, 2.582, 20.332], [2.438, 9.514, 23.964], [6.846, 8.302, 15.446], [2.435, 2.83, 22.438], [4.432, 6.59, 19.8], [5.935, 8.079, 22.444], [7.766, 1.484, 19.688], [4.186, 6.676, 21.958], [4.156, 4.544, 17.274], [9.437, 9.51, 23.968], [7.685, 9.198, 22.151], [2.435, 1.454, 23.91], [9.439, 7.981, 20.342], [3.701, 1.527, 15.653], [4.188, 0.165, 23.535], [2.545, 9.038, 18.579], [9.722, 3.949, 18.731], [2.436, 6.704, 23.913], [0.686, 9.197, 22.148], [0.689, 6.676, 21.957], [6.67, 0.664, 18.299], [0.686, 3.947, 22.145], [5.936, 2.831, 22.438], [7.687, 0.163, 23.536], [2.434, 4.262, 23.965], [7.684, 6.678, 21.957], [2.526, 7.646, 20.25], [4.185, 1.426, 21.954], [7.686, 5.414, 23.537], [0.688, 1.426, 21.952], [9.436, 2.83, 22.438], [1.754, 3.768, 16.376], [5.937, 4.259, 23.967], [10.264, 7.732, 15.722], [4.186, 5.414, 23.539], [7.687, 1.426, 21.954], [2.579, 3.808, 18.375], [0.687, 5.413, 23.536], [9.436, 6.701, 23.911], [0.614, 1.107, 19.756], [4.186, 3.948, 22.15], [8.181, 7.493, 17.846], [9.436, 8.08, 22.442], [5.828, 2.441, 20.219], [4.189, 9.2, 22.147], [9.436, 1.45, 23.907], [4.49, 9.489, 15.968], [2.437, 8.08, 22.441], [3.977, 1.168, 19.924], [0.687, 0.165, 23.534], [5.972, 7.882, 20.327], [5.19, 0.792, 16.906], [1.259, 10.374, 17.637], [5.935, 9.508, 23.972], [6.202, 5.863, 16.003], [9.437, 4.26, 23.965], [2.434, 2.492, 20.22], [4.97, 7.485, 16.169], [6.332, 0.428, 14.866], [0.518, 6.748, 19.866], [5.937, 1.448, 23.905], [7.687, 3.948, 22.148], [5.933, 6.699, 23.913], [9.696, 9.059, 17.358], [8.606, 10.398, 15.911], [1.488, 1.436, 16.061], [6.234, 5.569, 19.154], [0.395, 5.014, 14.514], [9.228, 5.524, 19.798], [8.41, 6.37, 15.58], [4.119, 2.254, 18.236], [4.209, 10.263, 18.48], [1.453, 6.983, 14.383], [10.15, 2.562, 15.519], [4.842, 4.42, 15.279], [7.967, 2.355, 14.905], [4.121, 0.15, 14.088], [1.704, 0.658, 14.016], [8.258, 4.419, 14.307], [0.27, 9.035, 12.97], [0.882, 7.873, 18.302], [8.787, 1.459, 13.147], [9.468, 4.91, 12.64]]}, "structure_after_r2SCAN": {"cell_angstrom": [10.5, 10.5, 29.0], "elements": "Si Si O O O Si O Si Si O O Si O O Si O O O O O O Si O O Si Si Si Si O O O Si O O O O Si O Si O O O O O Si O O O Si O O Si O Si O O Si O O O Si O Si O O O O O Si O Si O Hf O Hf O O O O O O O O O Hf Hf Hf Hf O O O O O O O Hf Hf Hf O O O O O Hf Hf O O O O Hf O Hf O O O Hf O Hf Hf O Hf O O Hf O O O O Hf Hf Hf O Hf O O O O O Hf O Hf O O O Gd O Gd O O O Gd O O Gd O Lu Gd Gd O O O O O Lu", "tags": "11010011101110000100101101000010011000100000001101111100010111110011101111111111112121212122211211222122222122221212212212121221212111212111122211111111111111111111", "positions_angstrom": [[0.928, 3.766, 15.777], [5.772, 7.562, 9.359], [6.332, 1.3, 5.028], [3.622, 4.085, 11.692], [5.314, 8.679, 8.235], [4.929, 1.329, 5.882], [4.49, 1.601, 11.814], [7.658, 3.908, 10.386], [2.039, 9.526, 13.005], [9.841, 3.925, 6.755], [8.602, 2.78, 18.516], [8.164, 9.464, 15.018], [0.975, 3.605, 11.317], [1.359, 10.039, 5.274], [8.41, 9.022, 7.222], [3.289, 8.158, 5.455], [5.456, 6.79, 6.251], [8.286, 5.099, 11.239], [3.045, 9.826, 7.467], [9.927, 9.384, 6.793], [4.527, 6.64, 9.856], [8.284, 3.799, 7.216], [2.462, 1.823, 10.086], [10.491, 1.162, 10.778], [10.483, 0.13, 5.92], [9.621, 8.156, 12.717], [7.74, 1.018, 5.802], [6.879, 6.454, 6.946], [4.402, 2.863, 5.962], [0.426, 1.409, 6.79], [9.559, 6.69, 13.374], [3.821, 6.833, 6.234], [3.861, 0.31, 5.191], [4.422, 6.17, 15.112], [1.519, 2.099, 18.254], [8.003, 7.577, 6.617], [0.567, 2.962, 7.181], [3.082, 6.84, 7.712], [0.935, 2.346, 10.223], [7.867, 2.301, 6.789], [8.279, 9.181, 8.814], [9.19, 0.723, 5.048], [6.716, 6.516, 8.565], [3.444, 5.372, 5.607], [4.472, 10.071, 8.241], [1.948, 3.514, 6.607], [8.411, 2.597, 10.965], [4.33, -0.008, 9.771], [2.856, 9.693, 5.837], [8.566, 9.109, 13.487], [6.042, 3.61, 10.673], [3.48, 5.817, 8.9], [6.575, 8.306, 10.562], [9.014, 1.232, 11.525], [8.104, 3.951, 8.808], [0.556, 2.949, 8.799], [3.469, 4.04, 6.557], [3.195, 8.481, 13.482], [7.447, 10.14, 6.584], [6.778, 2.514, 16.469], [5.004, 3.225, 11.879], [2.612, 10.208, 11.648], [2.201, 4.775, 11.339], [1.649, 5.847, 12.362], [3.98, 4.497, 8.062], [5.157, 0.792, 7.415], [2.255, 5.365, 9.827], [8.043, 0.018, 11.035], [3.45, 0.804, 10.828], [7.414, 4.981, 6.521], [8.044, 9.035, 10.399], [9.198, 8.175, 11.146], [8.525, 6.508, 19.646], [1.883, 4.596, 19.015], [6.466, 3.351, 18.359], [5.586, 3.378, 13.346], [10.131, -0.156, 19.222], [10.402, 4.392, 16.912], [4.806, 7.174, 18.037], [3.086, 9.968, 20.126], [4.666, 4.289, 19.625], [10.372, 2.136, 20.288], [3.244, 9.022, 23.906], [7.58, 8.085, 15.648], [3.242, 2.338, 22.381], [5.242, 6.154, 19.762], [6.741, 7.587, 22.386], [8.53, 1.069, 19.605], [4.992, 6.184, 21.9], [4.892, 4.178, 17.23], [10.243, 9.018, 23.911], [8.491, 8.706, 22.094], [3.241, 0.962, 23.853], [10.241, 7.547, 20.307], [4.353, 1.165, 15.619], [4.994, -0.327, 23.478], [3.325, 8.635, 18.608], [10.509, 3.531, 18.746], [3.242, 6.213, 23.856], [1.492, 8.706, 22.091], [1.495, 6.185, 21.9], [7.392, 0.316, 18.213], [1.492, 3.456, 22.088], [6.742, 2.339, 22.381], [8.493, -0.328, 23.479], [3.24, 3.771, 23.907], [8.49, 6.186, 21.9], [3.322, 7.204, 20.22], [4.991, 0.935, 21.897], [8.492, 4.922, 23.48], [1.494, 0.934, 21.895], [10.242, 2.338, 22.38], [2.454, 3.507, 16.342], [6.743, 3.767, 23.91], [11.055, 7.452, 15.668], [4.992, 4.922, 23.482], [8.493, 0.934, 21.896], [3.36, 3.434, 18.314], [1.493, 4.922, 23.479], [10.242, 6.209, 23.854], [1.415, 0.668, 19.686], [4.992, 3.456, 22.093], [9.025, 7.062, 17.856], [10.242, 7.588, 22.385], [6.616, 2.011, 20.185], [4.995, 8.708, 22.09], [10.242, 0.958, 23.849], [5.058, 9.134, 15.845], [3.243, 7.589, 22.384], [4.761, 0.765, 19.866], [1.493, -0.327, 23.477], [6.775, 7.43, 20.294], [5.865, 0.467, 16.828], [1.996, 10.03, 17.772], [6.742, 9.016, 23.915], [6.927, 5.628, 16.071], [10.243, 3.769, 23.908], [3.216, 2.055, 20.183], [5.695, 7.208, 16.182], [6.984, 0.146, 14.98], [1.318, 6.334, 19.816], [6.743, 0.956, 23.848], [8.493, 3.456, 22.091], [6.739, 6.208, 23.856], [10.446, 8.718, 17.354], [9.375, 10.126, 15.866], [2.165, 1.085, 16.112], [7.035, 5.158, 19.117], [0.881, 4.763, 14.542], [10.03, 5.103, 19.793], [9.13, 6.055, 15.63], [4.871, 1.88, 18.201], [4.941, 9.888, 18.392], [2.185, 6.626, 14.394], [10.871, 2.262, 15.499], [5.65, 4.181, 15.275], [8.677, 2.034, 15.055], [4.644, -0.228, 14.003], [2.238, 0.182, 14.126], [8.719, 4.123, 14.369], [0.627, 8.793, 12.835], [1.689, 7.476, 18.266], [9.164, 1.358, 13.095], [9.782, 4.725, 12.656]]}, "run_times": ["melt and quench of 2 cells with the learned potential PET-MAD, 64 runs (164 atoms): 1,991 to 5,593 s each on 4 vCPUs (AMD EPYC, Intel Xeon).", "r²SCAN relaxation in VASP, 128 runs (164 atoms): 2,190 to 6,919 s each on 16 vCPUs (AMD EPYC, Intel Xeon).", "a step, with no result as it stopped with an error, 8 runs: 3,705 to 4,633 s each on 16 vCPUs (AMD EPYC, Intel Xeon)."]}